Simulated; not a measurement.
{"step": "CH3C(CH3)NCCH2* → CH3CCH3* + CH2CN*", "face": "NiSi(010)", "about": "Part of a network of reactions for the thermal atomic layer deposition of NiSi on itself. The slab was cut from the crystal at rev-vdW-DF2's lattice (a = 5.156, b = 3.364, c = 5.600 Å), and is 6.7 Å thick, with its lowest 40% of atoms held and Ni and Si outermost. In rev-vdW-DF2 its surface energy is 16% above that of the lowest face that was tried, (111), at chemical potentials midway between those of the film's equilibria with its two neighbouring solids. In rev-vdW-DF2's tests of this slab with Cl, CO and an adatom, a finer k-mesh than the energies' moved an energy of adsorption by up to 0.01 eV (0.9%), a wider cell (where the site was the same) by 0.05 eV (3.9%), and more held layers by 0.03 eV (2.3%), where the percentages are of those energies' mean size. Large adsorbates in the wide cell also shift the top atoms sideways, by up to 0.5 Å, which those tests don't cover. ", "method": "Plane-wave PAW DFT in our DFT code. rev-vdW-DF2 made the structures and vibrations, from starts that learned potentials proposed, and r²SCAN+rVV10, optB88-vdW and RPBE are single points on those structures. optB88-vdW is close kin to rev-vdW-DF2, so their agreement shows little, and RPBE has no dispersion, so it binds large fragments too weakly. A star marks what is adsorbed. Each fragment is alone in its cell on a clean face, where a film that grows is crowded and rough. Energies are electronic, with no zero-point energy unless they say so. The slab is Ni40Si40, with its lowest 32 atoms held, in a cell of 1.16 nm² by 22.5 Å, with a dipole correction. Its k-mesh is 2×2 shifted for structures and 3×3 shifted for energies, which are extrapolated from a Gaussian smearing of 0.2 eV. Each energy had a search for lower electronic states. rev-vdW-DF2's also tested for a magnet, and the other methods have spin only where it found one. Wavenumbers are with the slab held still, so by the reduced mass the stretch of a bond to one of its atoms is too low, by up to about half where that atom is much the lighter. Reactants and products are each at their lowest found, and apart, from runs that aren't among those timed here. Atoms count as bonded within 1.22 times the sum of their covalent radii plus 0.1 Å, and hollows of different stacking aren't told apart.", "search": "The learned potential PET-MAD began 18 scans and 40 guesses with the bonds half made, and refined the lowest, which it also tried at 24 other places. Another learned potential climbed from 32 copies of the lowest tops. DFT tried 2 of the lowest paths, and a lower one may exist. Moves between sites and conformers are taken to be faster than the step. One calculator jumped between all these structures, which is the likely cause of any warning on its trajectory's energy.", "known_errors": ["Against 15 barriers of small molecules on Ru, Rh, Ir and NiAl, derived from measurements (three are those of functionals that match molecular beams, one of them RPBE), the mean absolute error was 0.41 eV (46% of the mean size) in rev-vdW-DF2, 0.50 (55%) in r²SCAN+rVV10, 0.35 (39%) in optB88-vdW and 0.16 (18%) in RPBE. On average rev-vdW-DF2 put the 7 from the gas 0.56 eV (77%) too low, the 5 splittings on the surface 0.29 eV (31%) too low and the 3 recombinations 0.28 eV (22%) too high. In rev-vdW-DF2, 29 differences between them of over 0.2 eV (0.87 on average) were 58% off, and 86% had the right sign. So rev-vdW-DF2 missed our pass mark (0.2 eV and 25%, with differences under 50% off and 85% right in sign). RPBE met it. Trends between faces are barely tested. No measured case had a halogen, a precursor or a large ligand, or was on Mo or a silicide.", "A random 162 steps were searched again on PET-MAD alone, about three times as hard and from another seed. In rev-vdW-DF2 its top was over 0.1 eV lower (about 14% of a typical barrier) in 24, and that much higher in 11. Only 10 of the lower ones were converged saddles that lead to the products, and those were at most 0.5 eV lower.", "As a test of the program alone, VASP made r²SCAN+rVV10 single points on the same structures for 1099 steps of smaller fragments without spin. Its barriers differed from our DFT code's by a mean 0.004 eV (0.6% of their mean size), and by at most 0.03."], "outcome": "The top is a saddle that was converged on DFT's forces, with a negative curvature along its mode. DFT relaxations from its two sides gave the structures before and after it. Those could stop at 0.05 eV/Å, so either may be a shelf and no true minimum.", "top_above_the_reactants_eV": {"rev-vdW-DF2": 1.22, "r²SCAN+rVV10": 1.3, "optB88-vdW": 1.17, "RPBE": 1.23, "range": "0.13 eV, 11% of their mean size (0.13 eV without RPBE)"}, "reaction_energy_eV": {"rev-vdW-DF2": -0.22, "r²SCAN+rVV10": -0.28, "optB88-vdW": -0.22, "RPBE": -0.14, "range": "0.14 eV, 65% of their mean size (0.06 eV without RPBE)", "signs": "agree"}, "rates": {"about": "By transition-state theory, at kT/h over the highest in free energy of the top and the two sides, with no tunnelling, diffusion or count of equivalent paths. Where two fragments meet, a constant is per site, and is to be multiplied by both coverages. The adsorbate's atoms vibrate harmonically on a rigid slab, with imaginary modes and those under 50 cm⁻¹ raised to that, which understates the entropy of what is loosely bound.", "°C": [200, 300, 400], "forward": {"rev-vdW-DF2_zero_point_change_to_the_top_eV": -0.12, "rev-vdW-DF2_prefactor_over_the_top_at_300_°C_per_s": "2.4e+13", "log10_rate_constant_per_s": {"rev-vdW-DF2": [1.5, 3.7, 5.2], "r²SCAN+rVV10": [0.7, 3.0, 4.6], "optB88-vdW": [2.0, 4.1, 5.6], "RPBE": [1.4, 3.6, 5.1], "range": [1.3, 1.1, 1.0], "range_without_RPBE": [1.3, 1.1, 1.0]}}, "backward": {"rev-vdW-DF2_zero_point_change_to_the_top_eV": -0.05, "rev-vdW-DF2_prefactor_over_the_top_at_300_°C_per_s": "3.2e+13", "log10_rate_constant_per_s": {"rev-vdW-DF2": [-1.4, 1.3, 3.2], "r²SCAN+rVV10": [-2.9, 0.0, 2.1], "optB88-vdW": [-0.9, 1.7, 3.5], "RPBE": [-0.7, 1.8, 3.6], "range": [2.2, 1.8, 1.5], "range_without_RPBE": [2.0, 1.7, 1.4]}}}, "in_rev-vdW-DF2": {"apart": {"CH3C(CH3)NCCH2*": "C to 1 Si (×3)", "CH2CN*": "C to 1 Si (×2); N to 1 Ni and 1 Si", "CH3CCH3*": "C to 2 Si"}, "along_the_path": {"before": {"eV_against_the_top_on_the_structures_mesh": -1.09, "parting_N5–C6_Å": 1.51, "bonded": "C to 1 Ni; C to 1 Ni and 1 Si; N to 1 Si; C to 1 Si"}, "top": {"eV_against_the_top_on_the_structures_mesh": 0.0, "parting_N5–C6_Å": 2.82, "bonded": "C to 1 Ni; C to 1 Ni and 1 Si; N to 1 Si; C to 1 Si"}, "after": {"eV_against_the_top_on_the_structures_mesh": -1.05, "parting_N5–C6_Å": 4.24, "bonded": "C to 1 Ni; C to 1 Ni and 1 Si; N to 1 Si; C to 2 Si"}}, "at_the_top": {"bonds_to_the_slab_Å": {"C1–Ni(s)": [2.14], "C4–Si(s)": [1.97], "C4–Ni(s)": [2.28], "N5–Si(s)": [1.72], "C6–Si(s)": [1.85]}, "own_bonds_Å": {"C1–C4": 1.41, "C4–N5": 1.32, "C6–C7": 1.49, "C6–C11": 1.5}, "bader_charge_e": -2.15, "bader_charges_e": {"C1": -0.14, "C4": -0.04, "N5": -1.5, "C6": -0.69, "C7": 0.01, "C11": 0.01}, "work_function_eV": {"clean": 5.01, "with_it": 4.46}, "d_band_centre_of_the_bonded_atoms_when_clean_eV": -1.77, "largest_move_of_a_slab_atom_Å": 0.25, "wavenumbers_cm-1": "72i 91 113 140 164 203 220 267 274 283 327 334 405 457 498 626 677 815 879 901 929 956 1002 1082 1133 1173 1315 1330 1347 1368 1381 1405 1424 1436 2797 2883 2894 2939 2960 2993 3028 3116", "structure_Å": "C1 0.00 0.00 2.14; H2 0.57 -0.90 2.36; H3 0.18 0.86 2.79; C4 -1.23 -0.11 1.46; N5 -2.22 0.77 1.46; C6 -1.59 3.48 1.90; C7 -2.97 3.62 2.43; H8 -3.76 3.58 1.65; H9 -3.08 4.60 2.94; H10 -3.18 2.84 3.18; C11 -0.53 3.48 2.96; H12 -0.76 2.73 3.73; H13 -0.52 4.46 3.47; H14 0.48 3.30 2.56; Ni(s) 0.55 0.28 0.09; Si(s) -1.05 -1.43 0.02; Si(s) -3.15 1.14 0.06; Si(s) -1.04 3.64 0.13"}}, "run_times": ["a search for a fragment's poses with the learned potential PET-MAD (94 atoms): 685 s on 16 vCPUs (Intel Xeon).", "a search for a step's saddles with the learned potential PET-MAD (94 atoms): 889 s on 16 vCPUs (AMD EPYC).", "rev-vdW-DF2 search for a saddle and its ends in our DFT code, with the learned potential PET-MAD choosing the steps (94 atoms): 725 s on 16 vCPUs (AMD EPYC).", "rev-vdW-DF2 relaxation of a slab in our DFT code (80 atoms): 40 s on 16 vCPUs (Intel Xeon).", "rev-vdW-DF2 single point on a slab in our DFT code, with a search for lower electronic states, 3 runs (80 to 94 atoms): 25 to 459 s each on 16 vCPUs (AMD EPYC, Intel Xeon).", "r²SCAN+rVV10 single point on a slab in our DFT code, with a search for lower electronic states, 2 runs (80 to 94 atoms): 243 to 970 s each on 16 vCPUs (Intel Xeon).", "optB88-vdW single point on a slab in our DFT code, with a search for lower electronic states, 2 runs (80 to 94 atoms): 48 to 170 s each on 16 vCPUs (Intel Xeon).", "RPBE single point on a slab in our DFT code, with a search for lower electronic states, 2 runs (80 to 94 atoms): 28 to 51 s each on 16 vCPUs (AMD EPYC).", "searches for saddles and their ends with a learned potential, and not DFT (94 atoms): 18 s on one shared H100.", "rev-vdW-DF2 force constants of an adsorbate by finite differences in our DFT code, 3 runs (94 atoms): 471 to 616 s each on 16 vCPUs (AMD EPYC)."]}